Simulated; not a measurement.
{"formula": "NiPtZn2", "space_group": "Fm-3m", "property": "relaxed structure and formation energy", "method": {"name": "r²SCAN", "program": "our DFT code", "known_error": "On magnetic metals in our tests, it missed measured formation enthalpies by 0.08 eV per atom and volumes by 2% on average. Its competing phases and elements may have used any of our builds. Put on one zero, their energies agreed within 0.13 meV per atom in nine of ten, but about one magnetic run in fifty ended in another state."}, "notes": ["A learned potential took the relaxation's first steps, and DFT finished it. No distortion of lower symmetry was looked for, except any that an order of spins or orbitals brings, so the crystal may be unstable against one.", "The values with spin–orbit coupling rest on a further run, with no atom moved and the spins started along c. All the others leave it out. In our tests on six compounds, our DFT code and VASP differed by 0.01 eV per atom on average in the coupling's effect on the formation energy.", "The hull is built from a list of measured and predicted phases of these elements, in the same method. Most of those were relaxed by a learned potential and then loosely by DFT, which in a few left the potential's cell as it was.", "In our tests the cohesive energies of 22 transition metals missed by 0.4 eV per atom on average, and a compound carries its elements' errors in proportion.", "The states at the Fermi level are averaged over about 0.1 eV.", "The formation energy is relative to ferromagnetic fcc Ni, fcc Pt and hcp Zn."], "caution": "Some of these results are doubtful; see the notes after them.", "values": {"formation_energy_eV_per_atom": -0.423, "energy_above_hull_meV_per_atom": 31, "cohesive_energy_eV_per_atom": 3.74, "band_gap_eV": 0.0, "states_at_fermi_level_per_eV_per_atom": 0.38, "unenhanced_sommerfeld_coefficient_mJ_per_K2_per_mol_of_atoms": 0.89, "density_g_per_cm3": 12.27, "volume_Å3_per_atom": 13.01, "magnetic_order": "ferromagnetic", "kind_of_order_is_decided_in_this_method": true, "net_moment_μB_per_formula_unit": 0.34, "formation_energy_with_spin_orbit_eV_per_atom": -0.408, "band_gap_with_spin_orbit_eV": 0.0, "states_at_fermi_level_with_spin_orbit_per_eV_per_atom": 0.39, "dimensions_of_bonding": 3, "is_polar": false, "nearest_neighbours_Å": {"Ni–Zn": 2.57, "Pt–Zn": 2.57}, "neighbours": {"Ni": "8 Zn at 2.57 Å and 6 Pt at 2.96 Å", "Pt": "8 Zn at 2.57 Å and 6 Ni at 2.96 Å", "Zn": "4 Pt at 2.57 Å, 4 Ni at 2.57 Å and 6 Zn at 2.96 Å"}, "lowest_mixture_of_other_formulas": [{"formula": "NiZn", "space_group": "P4/mmm", "share_of_atoms": 0.5, "formation_energy_eV_per_atom": -0.254, "structure_is_from": "the Materials Project"}, {"formula": "PtZn", "space_group": "P4/mmm", "share_of_atoms": 0.5, "formation_energy_eV_per_atom": -0.632, "structure_is_from": "the Materials Project"}], "energy_above_that_mixture_meV_per_atom": 20}, "structure": {"cell": {"a": 5.926}, "sites": [["Ni", "4a", 0, 0, 0], ["Pt", "4b", 0.5, 0.5, 0.5], ["Zn", "8c", 0.25, 0.25, 0.25]], "relaxed_in": "r²SCAN", "before_relaxation": {"source": "a calculated one from the Open Quantum Materials Database", "space_group": "Fm-3m", "cell": {"a": 5.983}, "sites": [["Ni", "4a", 0, 0, 0], ["Pt", "4b", 0.5, 0.5, 0.5], ["Zn", "8c", 0.25, 0.25, 0.25]]}}, "notes_on_the_results": {"notes": ["The crystal lies 31 meV per atom above another structure of this formula, one from OQMD in space group I4/mmm. That structure has a formation energy of −0.454 eV per atom and 13.0 Å³ per atom, and is listed with 4 atoms in its primitive cell. On its own mesh of k-points, that structure's gap is zero in r²SCAN.", "The relaxed crystal is itself among the listed phases, one built by analogy.", "DFT often gives a metal weak moments that the real one lacks, so this one's may not be real."]}, "run_times": {"relaxation_and_ground_state": ["The learned potential PET-OMat, first guess at the structure, which DFT may not use (4 atoms): 14 s on 4 vCPUs (AMD EPYC).", "Our DFT code, r²SCAN single point, 6 runs: from 4 s (4 atoms, 9×9×9 k-mesh, light settings) to 16 s (8 atoms, 432 k-points, spin-polarised, light settings) on 4 vCPUs (Intel Xeon), summing to 51 s.", "Our DFT code, r²SCAN relaxation, 3 runs (4 atoms): from 8 s (9×9×9 k-mesh, spin-polarised, 4 steps) to 10 s (16×16×16 k-mesh, 5 steps) on 4 vCPUs (Intel Xeon), summing to 28 s.", "Our DFT code, r²SCAN relaxation (4 atoms, 16×16×16 k-mesh, spin-polarised, 4 steps): 9 s on 16 vCPUs (Intel Xeon).", "Our DFT code, r²SCAN single point with band energies (4 atoms, 16×16×16 k-mesh, bands at 145 k-points, spin-polarised): 17 s on 4 vCPUs (Intel Xeon).", "Our DFT code, r²SCAN single point with density of states (4 atoms, 14×14×14 k-mesh, spin-polarised): 11 s on 4 vCPUs (Intel Xeon).", "Our DFT code, r²SCAN+SOC single point with density of states (4 atoms, 14×14×14 k-mesh): 36 s on 16 vCPUs (Intel Xeon).", "Together these used 20 vCPU-minutes."]}}